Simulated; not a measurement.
{"formula": "CaCu3In2", "space_group": "Cmcm", "property": "optical response and colour of a metal", "method": {"name": "r²SCAN", "program": "dft", "known_error": "In our tests on 21 metals, its reflectance near 633 nm missed the measured one by 4 percentage points in the median, but by 19 to 28 in copper, TiN and AuAl₂, and in an earlier test by 38 in VN."}, "notes": ["The spectrum is that of independent particles, without local fields or spin–orbit coupling. The free electrons' damping isn't calculated, but taken as 0.1 eV. The transitions between bands are smeared by 0.1 eV, and their lifetimes, which would smooth peaks and dips, are left out.", "A reflectance is a flat surface's at normal incidence, and the colour is that of its mirror reflection in daylight. They and ε are means over polarisations. The film is free-standing and has that mean ε, and the sunlight is AM1.5G. The sphere is far smaller than the wavelength, and a value for a range is a mean over photon energy. The dip is the lowest clear local minimum from 390 to 750 nm, and its place is only rough.", "r²SCAN puts the filled d bands of Cu too high, so any transitions from them begin too low, in a true metal by some tenths of an eV.", "The lowest plasmon is taken as the first energy at which ε₁ rises through zero with an ε₂ under 2, or under 5 if that zero is sharp. The strongest peak of energy loss can lie far higher. Over 8 eV ε₁ often grazes zero, so the plasmon can be many eV wide, and another zero could have counted. Its energy hasn't been tested against measurement."], "caution": "The crystal's structure or ground state is in some doubt; see the notes after the results.", "values": {"unscreened_plasma_energy_of_free_electrons_eV": 4.77, "least_unscreened_plasma_energy_over_polarisations_eV": 4.38, "polarisation_of_plasmon_and_onset": "along c", "lowest_plasmon_eV": 11.27, "interband_onset_eV": null, "reflectance_percent": {"450 nm": 64, "550 nm": 68, "633 nm": 66, "650 nm": 66}, "permittivity_at_633_nm": {"ε1": -9.6, "ε2": 20}, "dip_in_reflectance": {"wavelength_nm": 690, "reflectance_percent": 64}, "interband_ε2": {"0.5 eV": 99, "0.75 eV": 67, "1 eV": 41, "1.25 eV": 27, "1.5 eV": 18, "2 eV": 20, "3 eV": 7.2, "5 eV": 5.2}, "plasmonic_quality_−ε1/ε2_at_633_nm": 0.47, "colour_CIELAB": {"L*": 86, "a*": -2, "b*": 2, "C*": 3}, "sunlight_absorbed_by_an_opaque_piece_percent": 28, "daylight_through_a_10_nm_film_percent": 23, "width_of_hyperbolic_range_eV": 0.0, "absorption_of_a_small_sphere_in_water_um2_per_um3": {"400 to 700 nm": 20, "700 to 1350 nm": 4.2}, "mean_interband_ε2_from_800_to_2500_nm": 46}, "structure": {"cell": {"a": 10.127, "b": 7.721, "c": 5.925}, "sites": [["Ca", "4c", 0, 0.1704, 0.25], ["Cu", "4c", 0, 0.5523, 0.25], ["Cu", "8g", 0.1276, 0.8078, 0.25], ["In", "8e", 0.2853, 0, 0]], "relaxed_in": "r²SCAN", "starting_structure": "a guess, made by putting other elements into a known structure and scaling its cell"}, "ground_state": {"method": "r²SCAN", "program": "dft", "energy_above_hull_meV_per_atom": 159, "magnetic_order": "none"}, "notes_on_the_results": {"notes": ["The free electrons' plasma energy is 4.77 eV (4.7 along a, 4.4 along b and 5.2 along c). The plasmon is given for light polarised along c, where the crystal conducts best. With the transitions between bands, the lowest plasmon lies at 11.27 eV, where that polarisation's ε₁ rises through zero and ε₂, with the free electrons' part, is 0.65.", "For light polarised along c, the ε₂ of the transitions between bands is already over 1 at 0.3 eV, the lowest energy that is looked at, so no onset is given. A clear window, in which it stays under 1 just above the plasmon, is looked for only where the plasmon lies under 5 eV.", "At 633 nm, depending on the polarisation, it reflects 70% along a, 69% along b and 60% along c, a contrast of 9 points by the unrounded values.", "The absorption of a small sphere of it in water has no strong, clear peak between 0.5 and 5 eV, but rises to 100 μm² per μm³ by 5 eV. The sphere's plasmon needs ε₁ near −3.5 and a small ε₂.", "The remaining notes are on the crystal's structure and ground state.", "The crystal's relaxation moved far from the starting structure."]}, "run_times": {"this_property": ["r²SCAN single point with independent-particle optics (12 atoms, 240 k-points, 120-point k-mesh for the optics, 173 bands, k·p interpolation between the k-points): 84 s on 4 vCPUs (AMD EPYC)."]}}